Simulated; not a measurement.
{"material": "amorphous SiO₂/largely crystalline HfO₂ with an oxide layer of 75% Li and 25% Mo", "family": "dipole layers between amorphous silica and largely crystalline hafnia", "design": {"dopant": "Mo", "codopant": "Li", "share": 75}, "added_cations_1e14_per_cm2": {"Li": 5.44, "Mo": 1.81}, "method": "Learned potentials made this structure. NEP89 quenched the two films, and PET-MAD relaxed them, and then, with every mass set to 25 u, melted the middle of the stack at 5000 K, held it at 3200 K for 4.5 ps, cooled it to 1400 K in 9 ps and then to 100 K, and relaxed it. r²SCAN at 500 eV (PAW, Γ point, dipole correction) then relaxed it for up to 12 steps, towards 0.12 eV/Å. Atoms tagged 0 stayed where the potentials put them, and those tagged 2 moved as one body. The undoped stacks' and crystalline oxides' values were calculated beforehand in the DFT code, with the same PAW files. A threshold shift is the vacuum step of a blank, which is the same stack with a layer of HfO₂, less this stack's.", "check_against_measurements": "This method missed its check: for six elements, differences between mean shifts were 0.32 V off, where 0.25 was allowed and predicting no change gives 0.44. That supports a large change's direction, and not its size. The other quantities are unchecked. No measured shift was compared for Li. No measured shift was compared for Mo.", "limits": "There is no silicon channel, gate metal or fixed charge, and the layer was put at the interface by hand. The potentials have no explicit long-range electrostatics. PET-MAD's energies favour large dipoles more than r²SCAN's do, so it probably exaggerates differences between layers. The slab's free faces can set its gap. The melt's height is fixed by an assumed volume for each oxide, which the added thickness mostly repeats.", "note": "This is one small glass. Its step scatters from glass to glass by 0.6 to 1.2 V, depending on the layer, so only the mean of many is a prediction. A state's shares are as the DFT code divides it among the atoms, and another division would give other shares.", "zero_of_the_shifts": "The blank only adds HfO₂ to HfO₂, which should shift nothing, yet its vacuum step lies 0.26 ± 0.05 V from that of the stack with no layer, for an unknown cause. So the zero of these shifts is unsure by about that much, and those from the blank were mostly more negative than the measured ones.", "threshold_shift_of_all_cells_V": {"mean": -0.818, "standard_error": 0.082, "cells": 128, "mean_from_the_stack_with_no_layer": -0.553}, "r2SCAN": {"vacuum_step_hafnia_less_silica_eV": -0.956, "slab_gap_eV": 1.783, "highest_filled_state_shares": {"O": 0.96, "Si": 0.0, "Hf": 0.04, "Li": 0.0, "Mo": 0.0}, "lowest_empty_state_shares": {"O": 0.36, "Si": 0.02, "Hf": 0.03, "Li": 0.0, "Mo": 0.6}, "threshold_shift_V": -0.835, "largest_force_left_eV_per_angstrom": 0.056, "dopants": {"Li": {"effective_coordination_number": 3.48, "oxygen_bond_angstrom": 1.968, "share_of_its_oxygens_on_Si": 0.29, "share_of_its_oxygens_on_Hf": 1.0}, "Mo": {"effective_coordination_number": 4.11, "oxygen_bond_angstrom": 1.794, "share_of_its_oxygens_on_Si": 0.33, "share_of_its_oxygens_on_Hf": 0.78}}, "Si_O_Si_bridges": 40, "oxygens_on_one_Si": 16, "O_O_bonds": 0}, "structure_from_the_learned_potentials": {"cell_angstrom": [10.5, 10.5, 28.0], "elements": "O O Si O Si O Si O O O O Si O Si O O Si O O O O O O Si O O O O Si O O O Si Si Si O O Si O O Si O Si O O Si Si O O Si O Si Si O Si Si O O O O O O O O O O O Si O O Si Si Hf O O Hf O Hf Hf O O O O O O Hf O Hf O O O O O Hf Hf O Hf Hf O O Hf Hf O O Hf Hf Hf O O Hf O Hf O O O O O O Hf Hf O O O Hf O Hf O O O O O O O O O O O O Hf O O O Hf Hf Li O Mo O Mo Li Li O Li O O O O O Li Li O", "tags": "11100011000100101010111111001111011110100100110001010000101110011011010122222211221222221121222212211121121121211122221212121121112111112112112111111111111111111", "positions_angstrom": [[7.246, 2.684, 10.35], [3.186, 5.571, 9.793], [0.586, 6.09, 10.663], [10.055, 2.446, 8.874], [4.059, 4.326, 5.924], [10.076, 6.903, 7.716], [3.222, 6.422, 11.171], [7.03, 0.256, 11.338], [9.13, 8.247, 5.837], [6.52, 6.773, 7.679], [8.006, 0.011, 5.769], [4.322, 9.145, 10.66], [5.602, 4.932, 5.858], [1.937, 6.441, 5.616], [0.979, 7.318, 9.679], [5.473, 0.71, 6.506], [5.854, 6.114, 12.95], [7.048, 4.171, 7.911], [6.494, 4.562, 12.876], [9.766, 10.467, 7.622], [9.232, 0.319, 10.053], [5.516, 8.393, 9.752], [3.392, 10.373, 10.0], [3.696, 1.32, 9.316], [5.281, 4.307, 9.621], [9.638, 6.39, 11.4], [3.003, 5.303, 5.078], [2.064, 6.485, 7.241], [8.59, 10.361, 11.44], [9.272, 0.557, 12.711], [3.161, 2.868, 9.642], [4.466, 6.08, 12.152], [3.913, 1.186, 6.35], [8.299, 7.365, 11.228], [6.872, 4.08, 9.556], [4.784, 9.603, 12.12], [1.749, 6.064, 11.809], [9.46, 9.825, 6.132], [7.71, 5.05, 10.563], [7.665, 1.368, 7.964], [1.809, 9.397, 5.873], [8.038, 7.623, 9.664], [6.841, 5.403, 6.855], [6.835, 9.361, 7.882], [8.773, 8.799, 11.8], [0.153, 3.147, 10.208], [6.793, 7.977, 8.738], [0.389, 10.054, 5.348], [3.007, 0.001, 5.641], [6.928, 1.977, 16.004], [3.948, 2.685, 5.632], [3.772, 4.279, 9.033], [1.074, 7.456, 8.076], [0.328, 6.162, 5.311], [9.141, 1.09, 8.638], [9.542, 6.713, 6.189], [8.639, 3.097, 13.547], [3.537, 4.511, 7.404], [5.304, 1.363, 9.539], [5.336, 1.922, 12.214], [0.59, 4.668, 9.848], [3.166, 1.264, 7.796], [1.465, 8.93, 7.436], [1.14, 5.808, 14.74], [3.229, 7.974, 10.841], [2.218, 7.992, 5.111], [1.307, 3.406, 13.681], [6.17, 1.583, 10.899], [8.254, 5.712, 6.076], [0.984, 2.088, 11.126], [6.946, 0.243, 7.012], [1.995, 4.452, 14.709], [9.828, 8.859, 22.485], [2.824, 2.362, 20.916], [8.073, 4.766, 22.912], [8.076, 0.951, 21.396], [9.822, 2.364, 20.913], [4.575, 0.951, 21.4], [6.374, 4.88, 18.815], [0.603, 8.504, 15.4], [2.824, 7.609, 20.9], [1.076, 10.003, 22.917], [8.013, 0.748, 19.243], [8.079, 10.008, 22.917], [9.826, 5.082, 21.097], [6.326, 8.86, 22.489], [6.324, 10.336, 21.107], [1.077, 6.197, 21.38], [4.572, 0.814, 19.349], [8.916, 5.632, 13.736], [4.572, 10.007, 22.922], [1.651, 8.797, 18.498], [9.831, 7.61, 20.897], [2.826, 3.615, 22.498], [6.325, 3.618, 22.493], [8.073, 2.322, 22.869], [2.704, 0.12, 18.678], [9.824, 3.616, 22.495], [9.827, 10.336, 21.101], [6.902, 8.77, 17.697], [5.251, 0.29, 13.699], [9.745, 5.278, 18.711], [4.577, 2.32, 22.873], [8.208, 3.754, 18.76], [6.641, 7.9, 15.889], [1.076, 0.95, 21.395], [9.382, 2.026, 18.409], [1.222, 5.9, 19.17], [1.075, 7.561, 22.855], [0.039, 2.138, 12.896], [1.076, 4.76, 22.913], [9.976, 6.787, 15.185], [5.61, 9.202, 14.952], [2.373, 0.022, 16.553], [6.326, 5.083, 21.092], [8.078, 7.567, 22.851], [6.321, 2.362, 20.912], [2.827, 5.08, 21.099], [3.04, 7.361, 18.673], [8.076, 6.2, 21.378], [3.61, 4.567, 14.454], [4.577, 4.764, 22.913], [7.956, 6.211, 19.284], [2.825, 8.858, 22.487], [0.885, 0.8, 19.307], [4.886, 4.927, 16.044], [1.071, 2.317, 22.87], [4.81, 6.259, 19.348], [9.646, 6.068, 16.926], [8.42, 2.131, 16.658], [6.328, 7.613, 20.899], [10.057, 0.124, 17.156], [0.312, 3.549, 18.341], [3.21, 5.874, 17.203], [4.257, 8.973, 18.495], [4.765, 3.978, 17.957], [4.579, 7.566, 22.851], [3.877, 1.33, 14.45], [6.23, 10.359, 18.635], [2.825, 10.334, 21.104], [8.403, 8.123, 15.083], [2.858, 2.104, 17.954], [4.576, 6.199, 21.378], [2.343, 4.008, 18.038], [10.496, 9.39, 19.334], [0.503, 0.81, 14.611], [8.299, 4.492, 12.537], [6.132, 3.389, 15.737], [0.745, 10.19, 15.952], [4.175, 2.906, 13.378], [8.349, 10.261, 14.322], [6.967, 1.054, 14.669], [2.917, 1.847, 15.926], [1.975, 3.676, 16.152], [6.05, 1.169, 17.172], [9.621, 3.475, 11.48], [7.034, 6.987, 12.211], [5.744, 6.373, 14.556], [6.355, 7.531, 19.023], [4.708, 2.18, 18.097], [6.282, 6.038, 17.088]]}, "structure_after_r2SCAN": {"cell_angstrom": [10.5, 10.5, 28.0], "elements": "O O Si O Si O Si O O O O Si O Si O O Si O O O O O O Si O O O O Si O O O Si Si Si O O Si O O Si O Si O O Si Si O O Si O Si Si O Si Si O O O O O O O O O O O Si O O Si Si Hf O O Hf O Hf Hf O O O O O O Hf O Hf O O O O O Hf Hf O Hf Hf O O Hf Hf O O Hf Hf Hf O O Hf O Hf O O O O O O Hf Hf O O O Hf O Hf O O O O O O O O O O O O Hf O O O Hf Hf Li O Mo O Mo Li Li O Li O O O O O Li Li O", "tags": "11100011000100101010111111001111011110100100110001010000101110011011010122222211221222221121222212211121121121211122221212121121112111112112112111111111111111111", "positions_angstrom": [[7.251, 2.681, 10.321], [3.192, 5.593, 9.747], [0.597, 6.099, 10.635], [10.055, 2.446, 8.874], [4.059, 4.326, 5.924], [10.076, 6.903, 7.716], [3.217, 6.446, 11.12], [7.044, 0.255, 11.304], [9.13, 8.247, 5.837], [6.52, 6.773, 7.679], [8.006, 0.011, 5.769], [4.322, 9.15, 10.638], [5.602, 4.932, 5.858], [1.937, 6.441, 5.616], [0.986, 7.341, 9.671], [5.473, 0.71, 6.506], [5.861, 6.152, 12.852], [7.048, 4.171, 7.911], [6.465, 4.594, 12.806], [9.766, 10.467, 7.622], [9.247, 0.318, 10.044], [5.508, 8.379, 9.735], [3.396, 10.388, 9.996], [3.705, 1.326, 9.312], [5.284, 4.316, 9.618], [9.652, 6.409, 11.348], [3.003, 5.303, 5.078], [2.064, 6.485, 7.241], [8.608, 10.374, 11.436], [9.278, 0.579, 12.703], [3.182, 2.873, 9.64], [4.483, 6.105, 12.054], [3.913, 1.186, 6.35], [8.328, 7.394, 11.193], [6.869, 4.075, 9.542], [4.795, 9.61, 12.087], [1.762, 6.065, 11.771], [9.46, 9.825, 6.132], [7.713, 5.047, 10.536], [7.665, 1.368, 7.964], [1.809, 9.397, 5.873], [8.062, 7.639, 9.63], [6.841, 5.403, 6.855], [6.835, 9.361, 7.882], [8.81, 8.811, 11.78], [0.163, 3.167, 10.181], [6.793, 7.977, 8.738], [0.389, 10.054, 5.348], [3.007, 0.001, 5.641], [6.949, 2.097, 15.822], [3.948, 2.685, 5.632], [3.778, 4.283, 9.028], [1.074, 7.456, 8.076], [0.328, 6.162, 5.311], [9.141, 1.09, 8.638], [9.542, 6.713, 6.189], [8.619, 3.099, 13.489], [3.537, 4.511, 7.404], [5.32, 1.347, 9.484], [5.314, 1.943, 12.126], [0.604, 4.683, 9.813], [3.166, 1.264, 7.796], [1.465, 8.93, 7.436], [1.128, 5.972, 14.565], [3.21, 8.0, 10.811], [2.218, 7.992, 5.111], [1.23, 3.564, 13.532], [6.18, 1.567, 10.849], [8.254, 5.712, 6.076], [0.999, 2.116, 11.092], [6.946, 0.243, 7.012], [1.946, 4.592, 14.554], [9.778, 9.031, 22.263], [2.774, 2.534, 20.694], [8.023, 4.938, 22.689], [8.026, 1.123, 21.174], [9.772, 2.536, 20.691], [4.525, 1.123, 21.177], [6.35, 4.978, 18.651], [0.58, 8.61, 15.169], [2.774, 7.781, 20.678], [1.026, 10.175, 22.695], [7.996, 0.895, 19.034], [8.029, 10.18, 22.695], [9.776, 5.254, 20.875], [6.276, 9.032, 22.267], [6.274, 10.508, 20.885], [1.027, 6.369, 21.157], [4.54, 0.952, 19.126], [8.884, 5.66, 13.639], [4.522, 10.179, 22.7], [1.586, 8.934, 18.273], [9.781, 7.782, 20.675], [2.776, 3.787, 22.276], [6.275, 3.79, 22.271], [8.023, 2.494, 22.646], [2.672, 0.248, 18.484], [9.774, 3.788, 22.273], [9.777, 10.508, 20.879], [6.884, 8.904, 17.546], [5.206, 0.36, 13.65], [9.698, 5.398, 18.528], [4.527, 2.492, 22.651], [8.181, 3.871, 18.553], [6.61, 7.986, 15.773], [1.026, 1.122, 21.173], [9.391, 2.139, 18.205], [1.169, 6.052, 18.964], [1.025, 7.733, 22.633], [0.045, 2.171, 12.848], [1.026, 4.932, 22.691], [9.941, 6.898, 15.005], [5.518, 9.281, 14.91], [2.417, 0.083, 16.386], [6.276, 5.255, 20.869], [8.028, 7.739, 22.628], [6.271, 2.534, 20.69], [2.777, 5.252, 20.877], [2.985, 7.491, 18.454], [8.026, 6.372, 21.155], [3.566, 4.646, 14.318], [4.527, 4.936, 22.691], [7.913, 6.339, 19.072], [2.775, 9.03, 22.265], [0.833, 0.952, 19.082], [4.872, 5.022, 15.886], [1.021, 2.489, 22.648], [4.741, 6.384, 19.135], [9.623, 6.178, 16.735], [8.457, 2.254, 16.436], [6.278, 7.785, 20.676], [10.051, 0.22, 16.941], [0.282, 3.682, 18.176], [3.182, 5.96, 17.017], [4.205, 9.088, 18.309], [4.763, 4.076, 17.768], [4.529, 7.738, 22.628], [3.848, 1.445, 14.351], [6.215, 10.501, 18.464], [2.775, 10.506, 20.882], [8.351, 8.227, 14.919], [2.815, 2.229, 17.738], [4.526, 6.371, 21.156], [2.291, 4.133, 17.867], [10.43, 9.565, 19.082], [0.654, 0.929, 14.472], [8.271, 4.476, 12.478], [6.157, 3.508, 15.544], [0.783, 10.26, 15.791], [4.164, 2.987, 13.26], [8.309, 10.27, 14.276], [6.949, 1.121, 14.52], [2.773, 1.98, 15.745], [1.863, 3.821, 15.994], [6.08, 1.304, 16.997], [9.593, 3.487, 11.408], [7.032, 7.022, 12.118], [5.721, 6.463, 14.434], [6.267, 7.65, 18.805], [4.668, 2.278, 17.825], [6.247, 6.156, 16.934]]}, "run_times": ["melt and quench of 2 cells with the learned potential PET-MAD, 64 runs (161 atoms): 2,026 to 5,312 s each on 4 vCPUs (AMD EPYC, Intel Xeon).", "r²SCAN relaxation, 128 runs (161 atoms): 101 to 1,311 s each on 16 vCPUs (AMD EPYC, Intel Xeon).", "HSE06 single point, 4 runs (161 atoms): 416 to 1,036 s each on 16 vCPUs (AMD EPYC, Intel Xeon)."]}